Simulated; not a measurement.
{"material": "amorphous La₀.₈Hf₀.₂O₁.₆ on GaN", "family": "amorphous insulators on GaN and silicon carbide", "design": {"channel": "GaN", "host": "La", "guest": "Hf", "share": 0.2, "nitrogen": 0}, "what": "one cell of amorphous La₀.₈Hf₀.₂O₁.₆", "formula": "Hf7La28O56", "method": "Quenched from the melt with the learned potential PET-MAD, which also gave the vibrations, and relaxed with its cell in r²SCAN (our DFT code). The gap with vibrations is from one snapshot, so its difference from the gap at rest is noisy. A gap is at Γ. It passes over one filled level for every 20 anions, and up to as many empty ones that are spread over fewer than ten atoms. The optical permittivity is from r²SCAN in VASP.", "check_against_measurements": {"summary": "Barriers for holes were compared with 18 photoemission values from three groups, mostly of simple oxides on GaN. A change of insulator within one group's values was 0.63 eV off, against 1.03 eV for predicting no change, but among the metal oxides alone it was hardly better than predicting no change. Barriers for electrons failed the same check (1.6 eV off, no better than no change), and oxynitrides, the interface's own dipole and the other properties are unchecked.", "properties": {"barrier for holes": {"bar": "missed, with an error in a change of 0.63 eV, where 0.5 was allowed and predicting no change gives 1.03", "least_change_taken_as_resolved": "0.65 eV"}}, "failed": {"barrier for electrons": "an error in a change of 1.63 eV, against a bar of 0.50 and 1.60 for predicting no change"}}, "known_limit": "Against 12 measured cases on GaN and SiC, ten of this method's conduction edges were within about 0.8 eV, as often high as low. MgO's was about 3 eV too low, and that of an oxide of Al and Ti 1.5 eV too high. So a change in the barrier for electrons between insulators was no better than predicting none.", "caveats": ["By our own rule, a cell is partly crystallised if its cations' strongest Bragg peak is over half a perfect crystal's. Glassy ones have 0.15 to 0.4 of it, and some lie between.", "The hybrid's gaps of these glasses can miss those of real films by about 2 eV either way. Silica's is 9.9 eV against a measured 8.9 (Afanas'ev and Stesmans, 2000), and MgO's barriers on GaN are 2.3 eV for holes and 0.1 for electrons, against a measured 1.2 and 2.8 (Supardan and colleagues, 2019)."], "quench_ps": 14.1, "partly_crystallised": false, "density_g_cm3": 6.618, "optical_permittivity_zz": 4.184, "gap_ev": {"r2scan": 3.982, "hse06": 4.992, "dielectric_dependent_pbe0": 5.632, "dielectric_dependent_pbe0_with_vibrations": 5.31}, "cations": {"Hf": {"anions_around": 5.571, "median_bond_angstrom": 2.073}, "La": {"anions_around": 6.5, "median_bond_angstrom": 2.462}}, "largest_force_left_ev_angstrom": 0.051, "structure_from_learned_potential": {"lattice_angstrom": [[11.446, 0.0, 0.0], [0.0, 11.446, 0.0], [0.0, 0.0, 11.446]], "sites_fractional": [["La", 0.4969, 0.5866, 0.3079], ["O", 0.2411, 0.3886, 0.5414], ["La", 0.1859, 0.9956, 0.2915], ["La", 0.825, 0.3207, 0.8467], ["O", 0.2005, 0.8327, 0.1585], ["Hf", 0.6992, 0.3049, 0.3705], ["La", 0.9292, 0.5116, 0.453], ["La", 0.9377, 0.0076, 0.7801], ["O", 0.9426, 0.2045, 0.7234], ["Hf", 0.6751, 0.5977, 0.892], ["O", 0.8459, 0.6715, 0.9429], ["O", 0.6449, 0.2184, 0.7714], ["La", 0.6139, 0.0816, 0.9431], ["La", 0.6436, 0.5273, 0.5994], ["O", 0.0997, 0.969, 0.9082], ["O", 0.5814, 0.2404, 0.2368], ["O", 0.2557, 0.451, 0.8252], ["La", 0.4182, 0.8619, 0.1126], ["O", 0.5267, 0.5052, 0.8701], ["O", 0.3159, 0.0649, 0.151], ["La", 0.1086, 0.322, 0.6817], ["O", 0.251, 0.3061, 0.022], ["Hf", 0.4237, 0.8123, 0.4793], ["O", 0.0786, 0.0235, 0.5858], ["O", 0.562, 0.6983, 0.4975], ["La", 0.2757, 0.5731, 0.6396], ["La", 0.4744, 0.818, 0.8049], ["O", 0.5188, 0.4662, 0.1369], ["La", 0.9352, 0.6286, 0.7429], ["La", 0.4342, 0.3225, 0.8007], ["O", 0.4529, 0.4496, 0.6392], ["Hf", 0.8973, 0.8273, 0.3073], ["O", 0.7764, 0.0434, 0.609], ["La", 0.2488, 0.0936, 0.9469], ["O", 0.646, 0.701, 0.7472], ["O", 0.6013, 0.9718, 0.7598], ["La", 0.1929, 0.657, 0.272], ["La", 0.9031, 0.5214, 0.1179], ["O", 0.7666, 0.4963, 0.766], ["La", 0.7236, 0.83, 0.5944], ["O", 0.5258, 0.9573, 0.5328], ["O", 0.9204, 0.8311, 0.6773], ["O", 0.7866, 0.3722, 0.5044], ["O", 0.4453, 0.1839, 0.6431], ["O", 0.5905, 0.7268, 0.9883], ["O", 0.8154, 0.6415, 0.5546], ["O", 0.0171, 0.319, 0.4965], ["O", 0.5098, 0.2621, 0.9993], ["O", 0.0497, 0.1522, 0.2917], ["O", 0.1258, 0.7129, 0.769], ["La", 0.3857, 0.554, 0.0044], ["Hf", 0.61, 0.1034, 0.6387], ["O", 0.0103, 0.4375, 0.8235], ["La", 0.9021, 0.1514, 0.1507], ["O", 0.3713, 0.6603, 0.173], ["O", 0.3464, 0.7848, 0.6455], ["O", 0.8091, 0.9918, 0.9368], ["O", 0.0508, 0.7942, 0.3788], ["O", 0.2884, 0.1643, 0.4083], ["O", 0.0441, 0.5042, 0.2827], ["O", 0.0715, 0.5847, 0.5773], ["La", 0.9198, 0.1417, 0.4998], ["O", 0.1326, 0.5656, 0.0431], ["O", 0.2405, 0.187, 0.7673], ["O", 0.9902, 0.3368, 0.0413], ["O", 0.4168, 0.9822, 0.9284], ["O", 0.9156, 0.9396, 0.182], ["O", 0.7509, 0.2225, 0.0244], ["O", 0.3361, 0.7419, 0.9415], ["O", 0.2677, 0.9089, 0.4586], ["O", 0.7399, 0.463, 0.0002], ["La", 0.7653, 0.835, 0.0495], ["La", 0.6136, 0.0176, 0.3302], ["O", 0.6088, 0.1852, 0.4722], ["O", 0.7701, 0.8946, 0.3987], ["O", 0.8379, 0.6952, 0.2174], ["La", 0.1507, 0.3275, 0.3501], ["La", 0.2875, 0.0676, 0.5898], ["La", 0.4231, 0.3199, 0.4799], ["La", 0.3866, 0.26, 0.1722], ["Hf", 0.1278, 0.4161, 0.9583], ["O", 0.4746, 0.8544, 0.3116], ["O", 0.3334, 0.4147, 0.3], ["O", 0.3272, 0.6601, 0.4293], ["O", 0.5799, 0.4351, 0.4113], ["Hf", 0.6441, 0.3483, 0.0978], ["O", 0.7982, 0.1564, 0.3248], ["O", 0.615, 0.9635, 0.1248], ["La", 0.1102, 0.8144, 0.5811], ["La", 0.1405, 0.7733, 0.9577], ["O", 0.7735, 0.3909, 0.2273]]}, "structure_after_r2scan": {"lattice_angstrom": [[11.51, -0.052, -0.161], [-0.052, 11.368, 0.058], [-0.161, 0.058, 11.575]], "sites_fractional": [["La", 0.4817, 0.5806, 0.3148], ["O", 0.2395, 0.3005, 0.541], ["La", 0.2101, 0.9955, 0.2881], ["La", 0.8257, 0.3209, 0.8549], ["O", 0.197, 0.8319, 0.1494], ["Hf", 0.7012, 0.3071, 0.3685], ["La", 0.9314, 0.5088, 0.4509], ["La", 0.9303, 0.01, 0.7834], ["O", 0.9423, 0.2102, 0.7296], ["Hf", 0.6762, 0.6001, 0.8863], ["O", 0.8463, 0.6748, 0.9377], ["O", 0.6491, 0.2183, 0.7744], ["La", 0.6146, 0.0849, 0.9477], ["La", 0.643, 0.5277, 0.5969], ["O", 0.1044, 0.9656, 0.8928], ["O", 0.5808, 0.2382, 0.2388], ["O", 0.2553, 0.4589, 0.8335], ["La", 0.4208, 0.8639, 0.1082], ["O", 0.523, 0.5122, 0.8642], ["O", 0.3238, 0.063, 0.1366], ["La", 0.0981, 0.3326, 0.679], ["O", 0.2443, 0.3054, 0.0299], ["Hf", 0.4198, 0.818, 0.481], ["O", 0.0695, 0.0302, 0.59], ["O", 0.5578, 0.7, 0.4857], ["La", 0.2752, 0.584, 0.6579], ["La", 0.4805, 0.8214, 0.8042], ["O", 0.5115, 0.4618, 0.1414], ["La", 0.9347, 0.6268, 0.7414], ["La", 0.4339, 0.3232, 0.7965], ["O", 0.4418, 0.4503, 0.6316], ["Hf", 0.8969, 0.825, 0.3097], ["O", 0.779, 0.043, 0.6146], ["La", 0.2511, 0.0942, 0.944], ["O", 0.6451, 0.7002, 0.7387], ["O", 0.6129, 0.973, 0.7691], ["La", 0.1899, 0.6572, 0.2638], ["La", 0.9022, 0.5196, 0.1192], ["O", 0.7636, 0.4952, 0.7667], ["La", 0.7245, 0.8291, 0.5894], ["O", 0.5409, 0.9489, 0.5385], ["O", 0.9205, 0.8319, 0.6816], ["O", 0.788, 0.3723, 0.5035], ["O", 0.4505, 0.1769, 0.6464], ["O", 0.5957, 0.7308, 0.9778], ["O", 0.8188, 0.6376, 0.5562], ["O", 0.012, 0.3167, 0.4872], ["O", 0.5088, 0.2648, 0.9971], ["O", 0.062, 0.1415, 0.2833], ["O", 0.131, 0.7121, 0.7571], ["La", 0.3886, 0.5541, 0.0014], ["Hf", 0.6133, 0.1007, 0.6438], ["O", 0.0063, 0.4406, 0.8304], ["La", 0.9012, 0.1438, 0.1488], ["O", 0.3725, 0.6642, 0.1686], ["O", 0.3554, 0.7741, 0.6461], ["O", 0.8204, 0.0072, 0.9529], ["O", 0.0472, 0.7829, 0.3862], ["O", 0.3133, 0.1651, 0.3641], ["O", 0.0428, 0.5021, 0.2827], ["O", 0.0754, 0.5415, 0.5946], ["La", 0.911, 0.1412, 0.5008], ["O", 0.1278, 0.5661, 0.0456], ["O", 0.2443, 0.2004, 0.7736], ["O", 0.9867, 0.3358, 0.0416], ["O", 0.421, 0.9847, 0.9243], ["O", 0.9148, 0.9353, 0.1848], ["O", 0.7477, 0.2271, 0.0331], ["O", 0.3369, 0.7421, 0.9339], ["O", 0.2665, 0.9237, 0.4797], ["O", 0.7323, 0.4668, 0.0017], ["La", 0.7703, 0.8355, 0.0487], ["La", 0.6108, 0.02, 0.3312], ["O", 0.6142, 0.1841, 0.4753], ["O", 0.7741, 0.8964, 0.3981], ["O", 0.8396, 0.6959, 0.2143], ["La", 0.1501, 0.318, 0.3485], ["La", 0.27, 0.0984, 0.5905], ["La", 0.4315, 0.3098, 0.4759], ["La", 0.3845, 0.2609, 0.177], ["Hf", 0.1246, 0.4162, 0.9625], ["O", 0.445, 0.884, 0.3156], ["O", 0.3311, 0.4226, 0.3138], ["O", 0.3174, 0.6726, 0.4248], ["O", 0.5819, 0.4333, 0.4125], ["Hf", 0.6401, 0.351, 0.0995], ["O", 0.7995, 0.1595, 0.3237], ["O", 0.6181, 0.9572, 0.1295], ["La", 0.1076, 0.8287, 0.582], ["La", 0.143, 0.7725, 0.9507], ["O", 0.7688, 0.399, 0.2309]]}, "run_times": ["r²SCAN and HSE06 on the channel's crystal in our DFT code (4 atoms): 11 s on 16 vCPUs (Intel Xeon).", "melt, quench and vibrations of the glass with PET-MAD, 6 runs (91 atoms): 1,328 to 1,493 s each on 4 vCPUs (AMD EPYC).", "r²SCAN relaxation of the glass in our DFT code, 6 runs (91 atoms): 168 to 348 s each on 16 vCPUs (AMD EPYC, Intel Xeon).", "levels of the glass in our DFT code, once with HSE06 and twice with dielectric-dependent PBE0, 6 runs (91 atoms): 283 to 843 s each on 16 vCPUs (AMD EPYC, Intel Xeon).", "melt and quench of the insulator on the channel with PET-MAD, 10 runs (268 atoms): 1,113 to 5,757 s each on 16 vCPUs (AMD EPYC).", "r²SCAN relaxation of the stack in our DFT code, 10 runs (358 atoms): 402 to 1,560 s each on 16 vCPUs (Intel Xeon)."]}